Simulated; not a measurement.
{"formula": "Pb3TeO6", "space_group": "R-3", "property": "Bader charges", "method": {"name": "r²SCAN, with Bader's analysis of the density", "program": "our DFT code", "known_error": "In our tests on over 100 crystals, our DFT code's and VASP's mean charges of an element differed by 0.01 e in the median, and by about 0.3 e at most, in perchlorates, where our DFT code's match a calculation with all the electrons."}, "notes": ["A Bader charge is not an oxidation state: in a salt it's usually smaller, and in an alloy it also counts how the atoms share the space.", "Our own script averages the atoms' charges, and gives any maximum of the density on a bond between two like atoms of a non-metal or metalloid to those atoms.", "The values leave out spin–orbit coupling.", "The remaining notes are on the crystal's structure and ground state.", "The gap in r²SCAN is typically 20 to 30% too narrow, by our tests.", "With spin–orbit coupling a gap in r²SCAN is usually too narrow, so it needn't be nearer the real one than the gap without."], "values": {"mean_charges_e": {"Pb": 1.41, "Te": 3.36, "O": -1.26}, "mean_basin_volumes_Å3": {"Pb": 23.5, "Te": 8.8, "O": 15.1}}, "structure": {"cell": {"a": 10.413, "c": 10.856}, "sites": [["Pb", "18f", 0.0363, 0.2602, 0.2057], ["Te", "3a", 0, 0, 0], ["Te", "3b", 0, 0, 0.5], ["O", "18f", 0.0098, 0.156, 0.896], ["O", "18f", 0.0553, 0.1766, 0.4005]], "relaxed_in": "r²SCAN", "starting_structure": "a calculated one from the Alexandria database"}, "ground_state": {"method": "r²SCAN", "program": "our DFT code", "energy_above_hull_meV_per_atom": 48, "magnetic_order": "none"}, "run_times": {"this_property": ["Our DFT code, r²SCAN single point with Bader charges (20 atoms, 128 k-points): 18 s on 16 vCPUs (Intel Xeon)."]}}